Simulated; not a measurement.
{"formula": "Sr3Pt8Ag", "space_group": "R3m", "property": "optical response and colour of a metal", "method": {"name": "r²SCAN", "program": "dft", "known_error": "In our tests on 21 metals, its reflectance near 633 nm missed the measured one by 4 percentage points in the median, but by 19 to 28 in copper, TiN and AuAl₂, and in an earlier test by 38 in VN."}, "notes": ["The spectrum is that of independent particles, without local fields or spin–orbit coupling. The free electrons' damping isn't calculated, but taken as 0.1 eV. The transitions between bands are smeared by 0.1 eV, and their lifetimes, which would smooth peaks and dips, are left out.", "A reflectance is a flat surface's at normal incidence, and the colour is that of its mirror reflection in daylight. They and ε are means over polarisations. The film is free-standing and has that mean ε, and the sunlight is AM1.5G. The sphere is far smaller than the wavelength, and a value for a range is a mean over photon energy.", "The lowest plasmon is taken as the first energy at which ε₁ rises through zero with an ε₂ under 2, or under 5 if that zero is sharp. The strongest peak of energy loss can lie far higher. Over 8 eV ε₁ often grazes zero, so the plasmon can be many eV wide, and another zero could have counted. Its energy hasn't been tested against measurement."], "structure": {"cell": {"a": 5.458, "c": 26.777}, "sites": [["Sr", "3a", 0, 0, 0], ["Sr", "3a", 0, 0, 0.128], ["Sr", "3a", 0, 0, 0.5085], ["Pt", "3a", 0, 0, 0.3156], ["Pt", "3a", 0, 0, 0.8159], ["Pt", "9b", 0.1676, 0.8324, 0.3979], ["Pt", "9b", 0.1664, 0.8336, 0.9005], ["Ag", "3a", 0, 0, 0.6311]], "relaxed_in": "r²SCAN", "starting_structure": "a calculated one from the Alexandria database"}, "values": {"unscreened_plasma_energy_of_free_electrons_eV": 4.24, "polarisation_of_plasmon_and_onset": "none, as they are those of the mean ε", "lowest_plasmon_eV": 23.06, "interband_onset_eV": null, "reflectance_percent": {"450 nm": 51, "550 nm": 58, "633 nm": 63, "650 nm": 64}, "permittivity_at_633_nm": {"ε1": -8.5, "ε2": 20}, "interband_ε2": {"0.5 eV": 56, "0.75 eV": 44, "1 eV": 25, "1.25 eV": 25, "1.5 eV": 32, "2 eV": 19, "3 eV": 11, "5 eV": 5.5}, "plasmonic_quality_−ε1/ε2_at_633_nm": 0.43, "colour_CIELAB": {"L*": 81, "a*": 1, "b*": 7, "C*": 7}, "sunlight_absorbed_by_an_opaque_piece_percent": 39, "daylight_through_a_10_nm_film_percent": 27, "width_of_hyperbolic_range_eV": 0.0, "absorption_of_a_small_sphere_in_water_um2_per_um3": {"400 to 700 nm": 19, "700 to 1350 nm": 4.9}, "mean_interband_ε2_from_800_to_2500_nm": 34}, "ground_state": {"method": "r²SCAN", "program": "dft", "energy_above_hull_meV_per_atom": 0, "magnetic_order": "none"}, "notes_on_the_results": {"notes": ["The free electrons' plasma energy is 4.24 eV (4.2 across c and 4.3 along c). The mean ε₁ first rises through zero at 1.19 eV, but with an ε₂ of 24 that is too damped to count as a plasmon. The lowest zero that is sharp, or has little loss, is the plasmon at 23.06 eV.", "Up to 8 eV, the mean ε₂ of the transitions between bands has a local peak of 33 at 1.5 eV. It is already over 1 at 0.3 eV, the lowest energy that is looked at, so no onset is given. A clear window, in which it stays under 1 just above the plasmon, is looked for only where the plasmon lies under 5 eV.", "At 633 nm, depending on the polarisation, it reflects 62% across c and 65% along c, a contrast of 2 points by the unrounded values.", "The absorption of a small sphere of it in water has no strong, clear peak between 0.5 and 5 eV, but rises to 68 μm² per μm³ by 5 eV. The sphere's plasmon needs ε₁ near −3.5 and a small ε₂.", "From 7.34 eV to 8 eV, the highest that is looked at, ε₁ is negative for one polarisation and positive for another, and that is the widest of several such stretches. But to count as hyperbolic it has to be larger in size than ε₂ in both, and no such range is 0.05 eV wide. Within that stretch it comes nearest at 7.40 eV, where ε is 0.25 + 4.4i across c and −0.31 + 4.8i along c."]}, "run_times": {"this_property": ["r²SCAN single point with independent-particle optics (12 atoms, 256 k-points, 220 bands, k·p interpolation between the k-points): 3.0 min on 4 vCPUs (AMD EPYC)."]}}